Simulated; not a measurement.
{"formula": "LaFe2Ga2B", "space_group": "P4/mmm", "property": "altermagnetism and spin splitting", "method": {"name": "r²SCAN", "program": "dft", "known_error": "Its classing of a given order agreed with a second analysis for all 137 antiferromagnets in our tests, so it is as sure as the calculated order and structure."}, "notes": ["In the calculated order, spins are opposed in half of the Fe–Fe pairs at 2.88 Å and in all at 4.07 Å. The real crystal's pattern can be another.", "The remaining notes are on the crystal's structure and ground state.", "r²SCAN puts the magnetic metals Cr, Fe and Co too low in energy beside many of their compounds, so one that has been made can seem unstable, most of all where that element is among its competing phases.", "r²SCAN can give a metal moments that are too large, or that the real one lacks, and can choose the wrong order."], "caution": "The crystal's structure or ground state is in some doubt; see the notes after the results.", "structure": {"cell": {"a": 4.072, "c": 5.707}, "sites": [["La", "1a", 0, 0, 0], ["Fe", "2e", 0, 0.5, 0.5], ["Ga", "2h", 0.5, 0.5, 0.2407], ["B", "1b", 0, 0, 0.5]], "relaxed_in": "r²SCAN", "starting_structure": "a calculated one from the Alexandria database"}, "values": {"is_altermagnet": false, "largest_spin_moment_within_a_sphere_μB": 2.11, "best_other_order_less_best_altermagnet_meV_per_magnetic_atom": -77}, "ground_state": {"method": "r²SCAN", "program": "dft", "energy_above_hull_meV_per_atom": 191, "magnetic_order": "antiferromagnetic"}, "notes_on_the_results": {"notes": ["It isn't an altermagnet, since a translation takes one spin's atoms to the other's, which makes the two spins' bands the same at every k-point. Of the orders that were searched, the best altermagnet lies 77 meV per Fe higher. That compares the best order of each sort on the structure and k-points of the search's rougher runs, and so leaves out what each gains by relaxing.", "The remaining notes are on the crystal's structure and ground state.", "In its magnetic order, a distortion strains the crystal by up to 1.0%, which is averaged out in the structure that is given."]}}